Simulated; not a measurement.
{"formula": "La6Pb2C", "space_group": "Fm-3m", "property": "relaxed structure and formation energy", "method": {"name": "r²SCAN", "program": "dft", "known_error": "On alloys and other crystals with few anions or none in our tests, it missed measured formation enthalpies by 0.05 eV per atom and volumes by 1.5% on average. Its competing phases and elements may have used any of our builds. Put on one zero, their energies agreed within 0.13 meV per atom in nine of ten, but about one magnetic run in fifty ended in another state."}, "notes": ["A learned potential took the relaxation's first steps, and DFT finished it. No distortion of lower symmetry was looked for, except any that an order of spins or orbitals brings, so the crystal may be unstable against one.", "The hull is built from a list of measured and predicted phases of these elements, in the same method. Most of those were relaxed by a learned potential and then loosely by DFT, which in a few left the potential's cell as it was.", "Without spin–orbit coupling, which lowers free atoms of Tl, Pb, Bi and Po, the cohesive energy is too high.", "The states at the Fermi level are averaged over about 0.1 eV.", "The formation energy is relative to double hcp La, fcc Pb and graphite.", "Our list of phases has no other structure of this formula, so none was compared."], "caution": "Some of these results are doubtful; see the notes after them.", "structure": {"cell": {"a": 10.329}, "sites": [["La", "24e", 0.2453, 0, 0], ["Pb", "8c", 0.25, 0.25, 0.25], ["C", "4a", 0, 0, 0]], "relaxed_in": "r²SCAN", "before_relaxation": {"source": "a calculated one from the Alexandria database", "space_group": "Fm-3m", "cell": {"a": 10.332}, "sites": [["La", "24e", 0.2448, 0, 0], ["Pb", "8c", 0.25, 0.25, 0.25], ["C", "4a", 0, 0, 0]]}}, "values": {"formation_energy_eV_per_atom": -0.533, "energy_above_hull_meV_per_atom": 14, "cohesive_energy_eV_per_atom": 4.63, "band_gap_eV": 0.0, "states_at_fermi_level_per_eV_per_atom": 0.66, "unenhanced_sommerfeld_coefficient_mJ_per_K2_per_mol_of_atoms": 1.57, "density_g_per_cm3": 7.59, "volume_Å3_per_atom": 30.61, "magnetic_order": "antiferromagnetic", "kind_of_order_is_decided_in_this_method": true, "net_moment_μB_per_formula_unit": 0.0, "formation_energy_with_spin_orbit_eV_per_atom": -0.54, "band_gap_with_spin_orbit_eV": 0.0, "states_at_fermi_level_with_spin_orbit_per_eV_per_atom": 0.66, "dimensions_of_bonding": 3, "is_polar": false, "nearest_neighbours_Å": {"La–C": 2.53, "La–Pb": 3.65}, "neighbours": {"La": "1 C at 2.53 Å, 8 La (4 at 3.58 and 4 at 3.72 Å) and 4 Pb at 3.65 Å", "Pb": "12 La at 3.65 Å [cuboctahedron]", "C": "6 La at 2.53 Å [CLa₆ octahedron]"}, "lowest_mixture_of_other_formulas": [{"formula": "La9Pb3C2", "space_group": "P-3m1", "share_of_atoms": 0.778, "formation_energy_eV_per_atom": -0.56, "structure_is_from": "Alexandria"}, {"formula": "La2Pb", "space_group": "I4/mmm", "share_of_atoms": 0.167, "formation_energy_eV_per_atom": -0.672, "structure_is_by_analogy": true}, {"formula": "La", "share_of_atoms": 0.056}], "energy_above_that_mixture_meV_per_atom": 14}, "notes_on_the_results": {"notes": ["The values with spin–orbit coupling rest on a further run, with no atom moved and the spins started along c. All the others leave it out. The coupling's change in the states at the Fermi level is only rough, above all near a band's edge, since its tetrahedra aren't corrected for the bands' curvature.", "The relaxed crystal is itself among the listed phases, one from Alexandria.", "DFT often gives a metal weak moments that the real one lacks, so this one's may not be real.", "In its magnetic order, a distortion shifts atoms by up to 0.02 Å, which is averaged out in the structure that is given."]}, "run_times": {"relaxation_and_ground_state": ["The learned potential PET-MAD, first guess at the structure, which DFT may not use (9 atoms): 10 s on 4 vCPUs (AMD EPYC).", "r²SCAN single point, 9 runs: from 10 s (9 atoms, 4×4×4 k-mesh, spin-polarised) to 78 s (18 atoms, 64 k-points, spin-polarised, light settings) on 4 vCPUs (Intel Xeon), summing to 6.1 min.", "r²SCAN single point, 4 runs (18 atoms, spin-polarised): from 17 s (64 k-points, light settings) to 71 s (256 k-points) on 16 vCPUs (Intel Xeon), summing to 2.2 min.", "r²SCAN relaxation, 4 runs (spin-polarised): from 18 s (9 atoms, 5×5×5 k-mesh, 5 steps) to 63 s (18 atoms, 108 k-points, 5 steps) on 16 vCPUs (Intel Xeon), summing to 2.3 min.", "r²SCAN single point with band energies (18 atoms, 256 k-points, bands at 68 k-points, spin-polarised): 2.2 min on 16 vCPUs (Intel Xeon).", "r²SCAN single point with density of states (18 atoms, 32 k-points, 256-point k-mesh for the density of states, spin-polarised): 47 s on 16 vCPUs (Intel Xeon).", "r²SCAN+SOC single point with density of states (18 atoms, 32 k-points, 256-point k-mesh for the density of states): 6.5 min on 16 vCPUs (Intel Xeon).", "Together these used 4.1 vCPU-hours."]}}